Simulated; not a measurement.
{"formula": "LaCuPI", "space_group": "R-3m", "property": "refractive index and optical absorption", "method": {"name": "r²SCAN+rVV10 by independent particles, moved to HSE06's gap, without excitons, local fields, phonons or spin–orbit coupling", "program": "dft", "known_error": "In our tests on 54 crystals with direct gaps over 1.2 eV, it missed the refractive index measured below the gap by 3% on average, while Abbe numbers were about a quarter too high, and absorption near the edge was often only half the measured."}, "notes": ["Local fields would lower the index and the absorption most for light polarised perpendicular to its layers. In our tests on four layered semiconductors, that index less the one within the layers was 0.2 to 0.6 too high, so a large birefringence may be half the real one, and a small one many times too small or of the wrong sign. If p, d or f levels of I form a band edge, spin–orbit coupling mixes them, which can brighten a weak or forbidden transition, though not one that parity forbids, and can shrink the spread between polarisations. r²SCAN+rVV10 misplaces the f levels of La, so the transitions from or to them are unreliable.", "The onsets share the error of HSE06's gap. In our tests on 80 compounds of Cu or Ag, HSE06 missed the measured gap by 0.35 eV on average, and was usually too narrow.", "Coordinates of k are in the reciprocal axes of the conventional cell.", "The remaining notes are on the crystal's structure and ground state.", "r²SCAN+rVV10 puts Cu's and Ag's filled d levels too high, so such a compound's gap is typically 0.6 to 1.1 eV too narrow, and can close."], "structure": {"cell": {"a": 4.157, "c": 42.266}, "sites": [["La", "6c", 0, 0, 0.0729], ["Cu", "6c", 0, 0, 0.3127], ["P", "6c", 0, 0, 0.3685], ["I", "6c", 0, 0, 0.2076]], "relaxed_in": "r²SCAN+rVV10", "starting_structure": "a calculated one from the Alexandria database"}, "values": {"refractive_index_at_long_wavelengths": 3.01, "electronic_permittivity": 9.05, "refractive_index_at_589_nm": 3.89, "refractive_index_at_589_nm_by_polarisation": {"across c": 3.96, "along c": 3.76}, "birefringence_at_long_wavelengths": 0.053, "birefringence_at_589_nm": 0.197, "abbe_number": null, "onset_of_direct_absorption_at_1_per_μm_eV": 1.8, "onset_above_band_gap_eV": 0.38, "onset_of_direct_absorption_at_10_per_μm_eV": 2.19, "direct_absorption_at_589_nm_per_μm": 4.8, "efficiency_of_an_ideal_solar_cell_0.5_μm_thick_by_direct_absorption_percent": 19.9}, "ground_state": {"method": "r²SCAN+rVV10", "program": "dft", "energy_above_hull_meV_per_atom": 33, "magnetic_order": "none"}, "notes_on_the_results": {"notes": ["Every transition is moved up by 0.52 eV, which makes the least direct gap 1.80 eV, as in HSE06. The band gap in HSE06 is 1.43 eV, and without phonons nothing is absorbed between the two.", "The transition across r²SCAN+rVV10's least direct gap, at the zone-boundary point k = (0.5, 0, 0.5), is weak: its Kane energy 2|p|²/m is 0.17 eV, as a mean over polarisations (0.25 across c and 0.00 along c). The first transition at that point whose mean Kane energy is 1 eV or more lies 0.94 eV higher.", "Some polarisation reaches 1 per μm at 1.80 eV, and at 2.15 eV all of them do, a spread of 0.36 eV. By axis, it is first reached at 1.80 eV across c and 2.15 eV along c.", "Up to 9 eV, the mean ε₂, smoothed by 0.1 eV, has peaks of 11 at 2.6 eV, 11 at 3.2 eV and 7.7 at 5.8 eV.", "Light of 589 nm lies above the direct gap, so the index there is the real part of a complex one, which we haven't tested and which can change fast with the wavelength. The mean index doesn't rise from 656 nm to 486, where it is 3.68 and 3.64, so it has no Abbe number.", "Sunlight (AM1.5G) offers 31.8 mA/cm² above the band gap of 1.43 eV, of which a film 500 nm thick on a mirror, with no reflection at its front, absorbs 19.4 by direct transitions. With only the radiative loss of a perfect absorber with that gap, a film's efficiency would be 19.9%. With so indirect a gap a real film also absorbs with a phonon's help, as silicon does, and could be far more efficient."]}, "run_times": {"this_property": ["HSE06 single point with band energies (8 atoms, 100 k-points, bands at 2 k-points): 23 s on 16 vCPUs (AMD EPYC).", "r²SCAN+rVV10 single point with independent-particle optics (8 atoms, 100 k-points, 115 bands, k·p interpolation between the k-points): 79 s on 4 vCPUs (Intel Xeon).", "r²SCAN+rVV10 single point with independent-particle optics (8 atoms, 100 k-points, 1 k-point for the optics, 37 empty bands): 31 s on 4 vCPUs (Intel Xeon).", "Together these used 13 vCPU-minutes."]}}